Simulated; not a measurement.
{"formula": "ZnInGaO4", "space_group": "R3m", "property": "a dopant's or impurity's charge states, levels and formation energy", "of": {"defect": "Ta on Zn's site"}, "series": ["Guests on Zn's site in ZnInGaO4 (R3m)", "Ta on Zn's site in different crystals"], "results": {"r²SCAN": {"method": {"name": "r²SCAN supercell at one k-point, searched from several starting structures in PBEsol, corrected for its size, and set against HSE06's band edges, with the energies of the states that are stable or nearly so from a larger supercell of 175 atoms", "program": "VASP 6.6.1 for the supercells and the alignment of the band edges, and our DFT code for the host's permittivities, gap in HSE06 and competing phases, with our own scripts for the search, the relaxations and the size correction", "known_error": "As it's run here, against 33 measured levels of 4d and 5d metals on a site (21 in Si or Ge), this method was 0.18 eV off on average, or 14% of the gap (35% at worst), and mostly too high, where guessing mid-gap is 26% off. Any that it didn't find in the gap (5) count as at its edge. That passed our mark. The tests of the method as it's run here weren't blind: the calculation, and our rules for which values count, were refined after results on those cases had been seen, though nothing was fitted to them. Formation energies were checked only for 8 interstitial 3d metals in Si, and were 0.43 eV (16%) from measured ones on average, and mostly too low.", "formation_energies": "They are VASP's, all lowered by 0.25 eV, which is our DFT code's difference from it on single points at a charge of +3, each with its own elements. That is because VASP's PAW files here are lighter."}, "values": {"host_band_gap_in_HSE06_eV": 3.03, "stable_charges": [3, 2], "further_charges_may_be_stable": true, "transition_levels": [{"charges": "+3/+2", "above_valence_band_eV": null, "below_conduction_band_eV": null}], "formation_energy_with_fermi_level_at_valence_band_top_eV": {"+3": -7.03, "+2": null}, "formation_energy_with_fermi_level_in_mid_gap_eV": -2.49, "growth_for_these_energies": {"favours_the_defect": "most", "chemical_potentials_from_elements_at_0_K_eV": {"Ta": -3.48, "Zn": -0.21}, "in_equilibrium_with": ["the phases into which the crystal would decompose, in its place", "solid InO from Alexandria", "solid ZnO from the Materials Project", "solid In₂O₃ from the Materials Project", "solid InTaO₄ from the Materials Project"]}}, "bader_charges": {"method": "Bader's partition of r²SCAN's density in our DFT code, on VASP's structures and spins, in units of e. They are usually much smaller than formal charges.", "by_the_cell's_charge": {"+3": {"guest": 2.91, "atom_that_it_replaces": 1.32, "nearest_neighbours": [{"element": "O", "count": 4, "mean_charge": -1.25, "in_the_perfect_crystal": -1.31}]}}}, "second_code": {"method": "Our DFT code repeated the stable states in r²SCAN as single points on VASP's structures and spins, with its own PAW files and its own energies of the elements. It then searched each for a lower electronic state, with the spin free and the atoms held. The structures, the band edges, any change in a larger supercell and any hydrogen-like estimate are taken from the first calculation, so those aren't checked.", "formation_energy_from_the_elements_in_mid_gap": {"VASP_eV": -5.51, "dft_eV": -5.76, "difference_as_percent": -4.5}, "search_by_charge": {"+3": "It found no state more than 0.05 eV lower."}}}, "HSE06": {"method": {"name": "HSE06 supercell at one k-point, with the atoms relaxed from where r²SCAN left them after a search in PBEsol, and corrected for its size, with r²SCAN's changes of energy in a larger supercell of 175 atoms", "program": "Our DFT code, after the semilocal runs in VASP 6.6.1, with our own scripts for the search, the relaxations and the size correction", "known_error": "As it's run here, against 33 measured levels of 4d and 5d metals on a site (21 in Si or Ge), this method was 0.12 eV off on average, or 10% of the gap (32% at worst), and mostly too high, where guessing mid-gap is 26% off. Any that it didn't find in the gap (6) count as at its edge. That passed our mark. The tests of the method as it's run here weren't blind: the calculation, and our rules for which values count, were refined after results on those cases had been seen, though nothing was fitted to them."}, "values": {"host_band_gap_eV": 3.06, "stable_charges": null, "transition_levels": [{"charges": "+3/+2", "above_valence_band_eV": null, "below_conduction_band_eV": null}, {"charges": "+2/+1", "above_valence_band_eV": null, "below_conduction_band_eV": null}, {"charges": "+1/0", "above_valence_band_eV": null, "below_conduction_band_eV": null}]}}, "DD-RSH-CAM": {"method": {"name": "DD-RSH-CAM supercell at one k-point, with the atoms relaxed from where r²SCAN left them after a search in PBEsol, and corrected for its size, with r²SCAN's changes of energy in a larger supercell of 175 atoms", "program": "Our DFT code, after the semilocal runs in VASP 6.6.1, with our own scripts for the search, the relaxations and the size correction", "known_error": "As it's run here, against 31 measured levels of 4d and 5d metals on a site (21 in Si or Ge), this method was 0.17 eV off on average, or 13% of the gap (32% at worst), and mostly too high, where guessing mid-gap is 25% off. Any that it didn't find in the gap (6) count as at its edge. That passed our mark. It gave no value for 2 more. The tests of the method as it's run here weren't blind: the calculation, and our rules for which values count, were refined after results on those cases had been seen, though nothing was fitted to them."}, "values": {"host_band_gap_eV": 4.49, "stable_charges": null, "transition_levels": [{"charges": "+3/+2", "above_valence_band_eV": null, "below_conduction_band_eV": null}, {"charges": "+2/+1", "above_valence_band_eV": null, "below_conduction_band_eV": null}, {"charges": "+1/0", "above_valence_band_eV": null, "below_conduction_band_eV": null}]}}}, "agreement": "This defect has settled charges or levels only in r²SCAN, so no other functional confirms them.", "formation_energy_from_the_elements_in_mid_gap": {"about": "The guest comes from its element at 0 K, and any atom that it replaces returns to its own, so no compound limits their chemical potentials. The Fermi level is in the middle of HSE06's gap, and each method has its own lowest charge there. The elements have r²SCAN's structures and magnetic orders in each method, but for weak moments and moves worth under 0.05 eV, and any change that r²SCAN found in a larger supercell is added in each. Unless it's noted otherwise, the r²SCAN and rev-vdW-DF2 values are VASP's, shifted by our DFT code's difference from it on single points in r²SCAN. The HSE06 value comes from the same code and supercells as its levels, with no dispersion forces. The rev-vdW-DF2 value comes from single points in VASP on r²SCAN's structures and spins, at each charge within 0.5 eV of the lowest in r²SCAN. HSE06's and rev-vdW-DF2's formation energies haven't been checked against measurements. HSE06's value rests on elemental Ta, and a hybrid is poorly suited to a metal with partly filled d bands. The shift of VASP's values is 0.25 eV downwards.", "r²SCAN": {"program": "VASP, shifted towards our DFT code", "charge": 3, "energy_eV": -5.76}, "HSE06": {"program": "our DFT code", "charge": 3, "energy_eV": -5.71, "by_charge_with_fermi_level_at_valence_band_top_eV": {"+3": -10.3}}, "rev-vdW-DF2": {"program": "VASP, shifted towards our DFT code", "charge": 3, "energy_eV": -5.5}, "agreement": {"on_the_sign": "they agree", "spread_eV": 0.26, "spread_as_percent_of_the_mean_size": 5}}, "explaining_quantities": {"about": "These are for the first supercell, and the charges that came out stable, except those whose energy is only an estimate. Each functional relaxes from the last one's structure, and stops once it's predicted to gain under 8 meV more (16 in r²SCAN, after its first step), so distances may be a few hundredths of an Å off its own minimum, or still the last one's. One k-point can split bonds that should be equal, by as much as 6% for a soft centre in a narrow gap, and so a splitting of that size doesn't show a real distortion. A guest's move off its site may be false too. Orbitals are Kohn–Sham ones at the supercell's one k-point, which misses the band edges, and count from that functional's own valence-band top with no correction for the cell's charge, so they aren't transition levels. The nearest atoms needn't all be bonded.", "host_band_edges_on_r²SCAN's_structure_with_the_mean_potentials_aligned": {"r²SCAN": {"valence_band_top_eV": 0.0, "conduction_band_bottom_eV": 1.76}, "HSE06": {"valence_band_top_eV": -0.96, "conduction_band_bottom_eV": 2.07}}, "host_static_permittivity_in_r²SCAN_principal_values": [9.4, 9.4, 13.0], "r²SCAN": {"moments_and_shares": "within VASP's atomic spheres", "nearest_atoms_of_the_replaced_atom_Å": {"O": [1.97, 1.99, 1.99, 1.99]}, "by_charge": {"+3": {"nearest_atoms_Å": {"O": [1.87, 1.87, 1.88, 1.89, 2.29]}, "guest_off_its_site_Å": 0.04, "largest_move_of_a_host_atom_Å": 0.19, "the_cell's_moment_μB": 0, "highest_filled_orbital": {"eV": -0.35, "percent_on_the_guest": 0}, "lowest_empty_orbital": {"eV": 2.55, "percent_on_the_guest": 1}}}}, "HSE06": {"moments_and_shares": "Hirshfeld's and Voronoi's, in our DFT code", "nearest_atoms_of_the_replaced_atom_Å": {"O": [1.98, 2.0, 2.0, 2.0]}, "by_charge": {"+3": {"is_settled": false, "nearest_atoms_Å": {"O": [1.87, 1.87, 1.87, 1.88, 2.29]}, "guest_off_its_site_Å": 0.04, "largest_move_of_a_host_atom_Å": 0.19, "the_cell's_moment_μB": 0, "highest_filled_orbital": {"eV": -0.31, "percent_on_the_guest": 0}, "lowest_empty_orbital": {"eV": 3.87, "percent_on_the_guest": 1}}}}, "DD-RSH-CAM": {"moments_and_shares": "Hirshfeld's and Voronoi's, in our DFT code", "nearest_atoms_of_the_replaced_atom_Å": {"O": [1.99, 2.0, 2.0, 2.0]}, "by_charge": {"+3": {"is_settled": false, "nearest_atoms_Å": {"O": [1.86, 1.86, 1.86, 1.88, 2.29]}, "guest_off_its_site_Å": 0.04, "largest_move_of_a_host_atom_Å": 0.2, "the_cell's_moment_μB": 0, "highest_filled_orbital": {"eV": -0.22, "percent_on_the_guest": 0}, "lowest_empty_orbital": {"eV": 5.33, "percent_on_the_guest": 1}}}}}, "structure": {"host": {"relaxed_in": "r²SCAN", "relaxed_by": "our DFT code", "cell": {"a": 3.311, "c": 25.765}, "sites": [["Zn", "3a", 0, 0, 0], ["In", "3a", 0, 0, 0.2157], ["Ga", "3a", 0, 0, 0.4317], ["O", "3a", 0, 0, 0.0977], ["O", "3a", 0, 0, 0.3553], ["O", "3a", 0, 0, 0.5074], ["O", "3a", 0, 0, 0.9235]], "starting_structure": "a calculated one from the Materials Project"}, "defect_in_r²SCAN": {"supercell_vectors_Å": [[-4.966, -8.601, 0.0], [4.966, -8.601, 0.0], [-1.655, -4.779, 8.588]], "the_16_nearest_atoms_from_the_guest_by_charge_Å": {"+3": [["O", -1.59, -0.9, 0.4], ["O", -0.01, 1.83, 0.41], ["O", 1.59, -0.91, 0.42], ["O", 0.0, 0.0, -1.89], ["O", 0.0, 0.0, 2.29], ["Ga", -1.68, -0.95, 2.62], ["Ga", -0.01, 1.94, 2.62], ["Ga", 1.67, -0.96, 2.66], ["Zn", 1.66, -2.96, -0.07], ["Zn", 3.39, 0.04, -0.07], ["Zn", -1.66, -2.96, -0.02], ["Zn", 1.74, 2.93, -0.02], ["Zn", -3.42, 0.05, -0.07], ["Zn", -1.75, 2.94, -0.07], ["In", -1.7, -0.97, -3.11], ["In", -0.01, 1.96, -3.11]]}}}, "notes": {"on all the methods": ["Charges from +3 to +1 were calculated, in a supercell of 63 atoms whose images lie 9.9 Å apart. There, at one mean-value k-point, away from Γ, VASP relaxed 15 defect structures with PBEsol, and then, with r²SCAN, the best at each charge that the defect held. A relaxation stops, often at its first step in the second functional, once it is predicted to gain under 4 meV more in the first or 8 meV in the second (16 after its first step), and that gain is counted. One that runs out of steps may have up to 50 meV left. The size correction (after Kumagai and Oba) uses a static permittivity of 9.4 to 13.0 by axis. Of the structures in PBEsol, 4 began from random distortions, at a charge of +3. Where PBEsol left other forms near the best there, the lowest few were relaxed in r²SCAN too. That stage found no clearly lower state that is counted.", "Only the nearest neighbours are listed, so longer bonds may be left out.", "Every value leaves out spin–orbit coupling, which in r²SCAN narrows the host's gap by 0.02 eV (1%). It is strong in the 5d shell of Ta, so any level or spin that involves that shell is less sure.", "The host was relaxed with its symmetry kept. On a coarser k-mesh that both codes took, VASP's gap with the supercell's PAW files differs from our DFT code's in HSE06 by −0.051 eV (−1.7%), and in DD-RSH-CAM by −0.065 eV (−1.5%). The conduction-band bottom is set by our DFT code's gap, so depths below it from VASP's cells would change by as much against VASP's own.", "DD-RSH-CAM's share of exact exchange comes from the electronic permittivity in r²SCAN, and wasn't made self-consistent. Fitted to the screening in the random-phase approximation on r²SCAN's bands, its inverse range is 1.45 Å⁻¹.", "The search can still miss a lower structure. In 91 settled defects of a random sample, twelve further random starting structures at each charge that they held lowered the least energy at some Fermi level by over 0.1 eV in 11, in r²SCAN's first supercell. The median of those falls was 0.4 eV (17% of the gap), and the largest 1.9 eV. Counting unstable charges too, 27 of 424 states fell by over 0.1 eV. This record's values include no such further random structures.", "To scale any error here, 0.1 eV is 3.3% of this crystal's gap in HSE06. The tests and other runs of ours that the methods' notes cite mostly used earlier builds of the programs."], "on r²SCAN": ["Aligned by the mean electrostatic potential, HSE06's valence-band top lies 0.96 eV below r²SCAN's, and its conduction-band bottom 0.32 eV above r²SCAN's, whose gap is 1.76 eV with the supercell's settings. Unless it is said below, a deep level stays put while those edges move, so its depth changes by that edge's shift.", "With r²SCAN, VASP also relaxed the states that are stable or nearly so in a larger supercell, of 175 atoms whose images lie 12.8 Å apart, and corrected them likewise. That changed their energies by −0.19 eV at +3. The results include those changes, while the structures are the first cell's. Any other charge takes the change of the nearest one that was repeated. Counting from the valence-band top, the first cell alone gave (+3/+2) not settled; (+2/+1) not settled; (+1/0) not settled. A still larger cell might move the formation energy by up to as much again, either way.", "The level (+3/+2) isn't settled: at a charge of +2, no state was found that holds its electron, but with a calculated band mass of 0.23 free-electron masses that would be bound too tightly for a hydrogen-like model. It isn't known whether the defect can turn negative.", "At a charge of +3, it has 4 O at 1.88 Å, where Zn had 4 O at 1.99 Å.", "These energies put the crystal 22 meV per atom above its competing phases of other formulas, which is within the functional's error, so it is taken as level with them, which narrows the chemical potentials' range or fixes them.", "Where Ta has a partly filled d or f shell, its levels are less sure, since r²SCAN misplaces such a shell.", "These further numbers aren't settled. With a calculated band mass of 0.23 free-electron masses, a hydrogen-like model would bind the electron at a charge of +2 by roughly 0.26 eV, though it doesn't hold for so tight an orbit.", "Whether a charge more negative than +2 is stable isn't known, since that turns on an energy that this method can't give.", "These numbers aren't settled, and are only for information. With the Fermi level at the valence-band top, the formation energy came out at −4.25 eV or less at a charge of +2, −1.34 eV or less at +1 and 1.66 eV or less at 0. A bound isn't a run's energy, but that of the next charge with a weakly bound carrier added.", "O₂ is taken as no richer than at 1000 K and 1 bar, and all else is at 0 K. With the Fermi level less than 2.34 eV above the valence-band top its energy is below zero, so it would form until it had pushed the Fermi level back.", "The size correction reaches 2.1 eV in the first supercell, so the energy at a charge of +3 is less sure. HSE06 often makes so wide a gap too narrow, by a few tenths of an eV or, in the widest, by over 2 eV, so levels may lie further from one edge or both than is given, and one just inside the true gap may be missed. The edges' error also passes into the formation energies of charged states, and of those with a shallow or localised carrier.", "The chemical potentials rest on energies at 0 K in r²SCAN, by our DFT code, of the elements, the host and any competing phases, each relaxed within its symmetry and searched for lower magnetic states in small cells. Those phases were picked from lists of known and predicted crystals by earlier calculations and learned potentials' estimates, so one may have been missed. Unmeasured cells that seem to be only the host with a little of the guest weren't counted.", "The potentials depend on a compound of which our lists have no measured structure. If it isn't really so stable, the defect would usually cost less."], "on HSE06": ["Our DFT code then relaxed the perfect cell and two of the defect's structures in HSE06, on the same lattice. The perfect cell's atoms moved by up to 0.01 Å, which gained 0.02 eV, and the defect's structures were given the same moves beforehand. The valence-band top and the gap of 3.06 eV are HSE06's by our DFT code for the crystal's own cell, whose atoms were relaxed likewise, but on a k-mesh and with its symmetry kept. That widened the gap by 0.03 eV.", "At each structure's end our DFT code searched for a lower electronic state, with the net spin free. The atoms were held in that search, so it can miss a state that is lower only once they have moved. For the states that count it found none more than 0.03 eV lower.", "With r²SCAN, VASP also relaxed the states that are stable or nearly so in a larger supercell, of 175 atoms whose images lie 12.8 Å apart, and corrected them likewise. That changed their energies by −0.19 eV at +3. HSE06 wasn't run in that cell, and its energies at those charges are given the same changes. Any other charge takes the change of the nearest one that was repeated.", "As the Fermi level rises through the gap, the defect's charge seems to go from +3 to +2, then +1, then 0. (+3/+2) isn't settled: at a charge of +2, no state was found that holds its electron, but with a calculated band mass of 0.23 free-electron masses that would be bound too tightly for a hydrogen-like model. (+2/+1) isn't settled: at a charge of +2, no state was found that holds its electron, but with a calculated band mass of 0.23 free-electron masses that would be bound too tightly for a hydrogen-like model. (+1/0) isn't settled: at a charge of +1, a further electron may well be held like the one before it, but this method can't show by how much. It isn't known whether the defect can turn negative.", "Counting from the valence-band top, the study from r²SCAN's energies, in HSE06's gap of 3.03 eV on r²SCAN's structure, has (+3/+2) not settled; (+2/+1) not settled; (+1/0) not settled. Not all of that study's levels are settled.", "At a charge of +3, it has 4 O at 1.87 Å, where Zn had 4 O at 1.99 Å.", "In HSE06 some of the charge is in a band at a charge of +2, so that state is left out.", "The defect's own relaxation in HSE06 gained 0.04 eV at +3.", "Where Ta has a partly filled d or f shell, its levels are less sure, since its starting structures and spins come from semilocal functionals, and a hybrid too can misplace such a shell.", "These further numbers aren't settled. A state at a charge of +2 isn't counted, since some of the charge is in a band. If it is counted, then by HSE06's own states, at +3 and +2, (+3/+2) lies 0.04 eV below the conduction-band bottom. The energy of so spread an electron depends on the cell. At its one k-point, the perfect crystal's lowest empty level lies 0.99 eV above the conduction-band bottom, and the electron gains up to 0.18 eV by exchange with itself.", "HSE06 often makes so wide a gap too narrow, by a few tenths of an eV or, in the widest, by over 2 eV, so levels may lie further from one edge or both than is given, and one just inside the true gap may be missed."], "on DD-RSH-CAM": ["Our DFT code then relaxed the perfect cell and two of the defect's structures in DD-RSH-CAM, on the same lattice. The perfect cell's atoms moved by up to 0.02 Å, which gained 0.06 eV, and the defect's structures were given the same moves beforehand. The valence-band top and the gap of 4.49 eV are DD-RSH-CAM's by our DFT code for the crystal's own cell, whose atoms were relaxed likewise, but on a k-mesh and with its symmetry kept. That widened the gap by 0.06 eV. DD-RSH-CAM's share of exact exchange falls from 100% at short range to 24% at long range, which is the inverse of the crystal's electronic permittivity, and is half way between at 0.3 Å.", "At each structure's end our DFT code searched for a lower electronic state, with the net spin free. The atoms were held in that search, so it can miss a state that is lower only once they have moved. For the states that count it found none more than 0.03 eV lower.", "With r²SCAN, VASP also relaxed the states that are stable or nearly so in a larger supercell, of 175 atoms whose images lie 12.8 Å apart, and corrected them likewise. That changed their energies by −0.19 eV at +3. DD-RSH-CAM wasn't run in that cell, and its energies at those charges are given the same changes. Any other charge takes the change of the nearest one that was repeated.", "As the Fermi level rises through the gap, the defect's charge seems to go from +3 to +2, then +1, then 0. (+3/+2) isn't settled: at a charge of +2, no state was found that holds its electron, but with a calculated band mass of 0.23 free-electron masses that would be bound too tightly for a hydrogen-like model. (+2/+1) isn't settled: at a charge of +2, no state was found that holds its electron, but with a calculated band mass of 0.23 free-electron masses that would be bound too tightly for a hydrogen-like model. (+1/0) isn't settled: at a charge of +1, a further electron may well be held like the one before it, but this method can't show by how much. It isn't known whether the defect can turn negative.", "Counting from the valence-band top, the study from r²SCAN's energies, in HSE06's gap of 3.0 eV, has (+3/+2) not settled; (+2/+1) not settled; (+1/0) not settled. Not all of that study's levels are settled.", "At a charge of +3, it has 4 O at 1.86 Å, where Zn had 4 O at 2.00 Å.", "In DD-RSH-CAM some of the charge is in a band at a charge of +2, so that state is left out.", "The defect's own relaxation in DD-RSH-CAM gained 0.07 eV at +3.", "Where Ta has a partly filled d or f shell, its levels are less sure, since its starting structures and spins come from semilocal functionals, and a hybrid too can misplace such a shell.", "These further numbers aren't settled. A state at a charge of +2 isn't counted, since some of the charge is in a band. If it is counted, then by DD-RSH-CAM's own states, at +3 and +2, (+3/+2) lies 0.34 eV below the conduction-band bottom. The energy of so spread an electron depends on the cell. At its one k-point, the perfect crystal's lowest empty level lies 1.03 eV above the conduction-band bottom, and the electron gains up to 0.48 eV by exchange with itself.", "In our tests on oxides of Zn, Cd or main-group metals, DD-RSH-CAM's gap was usually wider than the measured one, in nine of them by 0.7 eV on average. So this gap may be too wide, and levels may lie nearer one edge or both than is given."]}, "run_times": ["HSE06 single point, with a search for lower states, in our DFT code (63 atoms): 171 s on 8 vCPUs (AMD EPYC).", "HSE06 relaxation, with a search for lower states, in our DFT code (63 atoms): 124 s on 8 vCPUs (AMD EPYC).", "HSE06 band edges of the host in our DFT code (7 atoms): 11 s on 16 vCPUs (AMD EPYC).", "HSE06 relaxation of the host's own cell in our DFT code (7 atoms): 36 s on 8 vCPUs (AMD EPYC).", "HSE06 band edges of the host in our DFT code (7 atoms): 19 s on 8 vCPUs (AMD EPYC).", "HSE06 relaxation, with a search for lower states, in our DFT code (63 atoms): 17 s on one H100.", "HSE06 relaxation, with a search for lower states, in our DFT code (63 atoms): 30 s on one H200.", "DD-RSH-CAM single point, with a search for lower states, in our DFT code (63 atoms): 296 s on 8 vCPUs (AMD EPYC).", "DD-RSH-CAM relaxation, with a search for lower states, in our DFT code (63 atoms): 214 s on 8 vCPUs (AMD EPYC).", "DD-RSH-CAM band edges of the host in our DFT code (7 atoms): 19 s on 16 vCPUs (AMD EPYC).", "DD-RSH-CAM relaxation of the host's own cell in our DFT code (7 atoms): 60 s on 8 vCPUs (AMD EPYC).", "DD-RSH-CAM band edges of the host in our DFT code (7 atoms): 63 s on 8 vCPUs (Intel Xeon).", "DD-RSH-CAM relaxation, with a search for lower states, in our DFT code, 2 runs (63 atoms): 26 to 32 s each on one H200.", "HSE06 single point of a reference in our DFT code, 2 runs (1 to 2 atoms): 27 to 28 s each on 8 vCPUs (AMD EPYC).", "r²SCAN single point, with a search for lower states, in our DFT code, 2 runs (63 atoms): 30 to 31 s each on 8 vCPUs (AMD EPYC).", "r²SCAN single point of a reference in our DFT code, 2 runs (1 to 2 atoms): 4 to 6 s each on 8 vCPUs (AMD EPYC)."]}